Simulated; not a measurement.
{"material": "amorphous SiO₂/largely crystalline HfO₂ with an oxide layer of 75% Ga and 25% Mo", "family": "dipole layers between amorphous silica and largely crystalline hafnia", "design": {"dopant": "Mo", "codopant": "Ga", "share": 75}, "added_cations_1e14_per_cm2": {"Ga": 5.44, "Mo": 1.81}, "method": "Learned potentials made this structure. NEP89 quenched the two films, and PET-MAD relaxed them, and then, with every mass set to 25 u, melted the middle of the stack at 5000 K, held it at 3200 K for 4.5 ps, cooled it to 1400 K in 9 ps and then to 100 K, and relaxed it. r²SCAN at 500 eV (PAW, Γ point, dipole correction) then relaxed it for up to 12 steps, towards 0.12 eV/Å. Atoms tagged 0 stayed where the potentials put them, and those tagged 2 moved as one body. The undoped stacks' and crystalline oxides' values were calculated beforehand in the DFT code, with the same PAW files. A threshold shift is the vacuum step of a blank, which is the same stack with a layer of HfO₂, less this stack's.", "check_against_measurements": "This method missed its check: for six elements, differences between mean shifts were 0.32 V off, where 0.25 was allowed and predicting no change gives 0.44. That supports a large change's direction, and not its size. The other quantities are unchecked. No measured shift was compared for Ga. No measured shift was compared for Mo.", "limits": "There is no silicon channel, gate metal or fixed charge, and the layer was put at the interface by hand. The potentials have no explicit long-range electrostatics. PET-MAD's energies favour large dipoles more than r²SCAN's do, so it probably exaggerates differences between layers. The slab's free faces can set its gap. The melt's height is fixed by an assumed volume for each oxide, which the added thickness mostly repeats.", "note": "This is one small glass. Its step scatters from glass to glass by 0.6 to 1.2 V, depending on the layer, so only the mean of many is a prediction. A state's shares are as the DFT code divides it among the atoms, and another division would give other shares.", "zero_of_the_shifts": "The blank only adds HfO₂ to HfO₂, which should shift nothing, yet its vacuum step lies 0.26 ± 0.05 V from that of the stack with no layer, for an unknown cause. So the zero of these shifts is unsure by about that much, and those from the blank were mostly more negative than the measured ones.", "threshold_shift_of_all_cells_V": {"mean": 0.204, "standard_error": 0.068, "cells": 126, "mean_from_the_stack_with_no_layer": 0.467}, "left_out_of_the_mean_because": "the gap was under 0.2 eV", "r2SCAN": {"vacuum_step_hafnia_less_silica_eV": -2.682, "slab_gap_eV": 0.032, "highest_filled_state_shares": {"Si": 0.06, "O": 0.94, "Hf": 0.0, "Ga": 0.0, "Mo": 0.0}, "lowest_empty_state_shares": {"Si": 0.0, "O": 0.4, "Hf": 0.04, "Ga": 0.0, "Mo": 0.56}, "threshold_shift_V": 0.898, "largest_force_left_eV_per_angstrom": 0.113, "dopants": {"Ga": {"effective_coordination_number": 3.89, "oxygen_bond_angstrom": 1.847, "share_of_its_oxygens_on_Si": 0.38, "share_of_its_oxygens_on_Hf": 0.52}, "Mo": {"effective_coordination_number": 3.9, "oxygen_bond_angstrom": 1.781, "share_of_its_oxygens_on_Si": 0.12, "share_of_its_oxygens_on_Hf": 0.75}}, "Si_O_Si_bridges": 42, "oxygens_on_one_Si": 12, "O_O_bonds": 0}, "structure_from_the_learned_potentials": {"cell_angstrom": [10.5, 10.5, 29.0], "elements": "Si Si Si O O Si O Si O O O O O Si O Si O Si O O O Si O O Si O O O O O Si Si Si O Si Si O Si O O O O Si O Si O O O O O Si Si O O O Si Si O O O Si O O Si O O O O O O O O O O Hf O Hf Hf Hf O O Hf O O O O O O Hf Hf O Hf Hf O O Hf Hf O O Hf Hf Hf O O O Hf O Hf O Hf Hf O O O O O Hf O O Hf O O O O O O O O O O Hf O O O O O Hf O O Hf O O O Hf Ga O O O Ga Ga O Ga O Mo O O Ga O Ga Mo O O O O O O O", "tags": "01111111100001010101110111110010001100111110011111000000000100001001011121112222112112211221212212122121211122121112112211112121121122212122222111111111111111111111111", "positions_angstrom": [[6.223, 4.49, 6.428], [6.17, 4.513, 9.45], [8.18, 2.554, 10.499], [4.449, 2.547, 12.671], [8.666, 7.322, 12.607], [1.035, 5.707, 10.981], [0.822, 4.823, 9.611], [1.764, 7.945, 14.531], [1.935, 5.295, 17.334], [4.187, 0.811, 5.778], [7.568, 8.087, 5.88], [6.368, 3.982, 7.956], [7.666, 4.291, 5.681], [7.59, 8.421, 12.355], [9.73, 7.758, 7.361], [4.644, 1.148, 11.88], [4.166, 2.169, 7.972], [7.589, 0.94, 12.703], [9.373, 4.705, 7.615], [8.405, 2.206, 12.13], [3.632, 0.098, 12.542], [6.004, 8.198, 15.007], [4.89, 8.663, 6.233], [7.292, 8.337, 16.1], [2.477, 9.557, 12.148], [6.989, 5.875, 9.824], [7.053, 8.415, 10.857], [7.904, 1.046, 10.04], [3.679, 10.112, 8.072], [10.27, 10.38, 7.088], [7.755, 0.466, 8.506], [9.988, 9.17, 8.102], [6.169, 7.696, 6.689], [6.127, 0.39, 8.253], [6.347, 7.365, 9.834], [3.724, 6.121, 10.079], [9.416, 6.224, 5.331], [9.2, 7.764, 5.826], [9.419, 3.247, 9.79], [2.67, 5.657, 11.238], [5.204, 9.531, 15.577], [0.207, 5.363, 12.319], [1.798, 8.088, 9.678], [8.571, 9.499, 8.779], [10.389, 3.931, 8.628], [2.798, 6.973, 9.004], [8.305, 1.452, 7.408], [6.785, 3.392, 10.448], [0.706, 7.262, 10.575], [1.848, 3.618, 14.315], [9.216, 4.729, 5.985], [3.746, 9.859, 6.451], [6.428, 7.874, 8.312], [5.076, 3.48, 5.823], [2.205, 9.547, 5.911], [0.645, 10.102, 5.755], [0.906, 2.618, 6.086], [0.977, 9.071, 8.722], [0.717, 1.18, 5.283], [4.565, 4.815, 9.611], [3.995, 2.358, 6.352], [5.842, 6.102, 6.39], [2.51, 2.918, 5.96], [4.596, 0.791, 8.734], [4.401, 1.111, 10.297], [0.59, 2.769, 7.706], [10.373, 3.712, 5.409], [2.714, 8.982, 10.677], [10.183, 8.895, 5.06], [6.417, 8.422, 13.479], [6.146, 0.602, 12.154], [4.868, 7.2, 10.496], [9.8, 4.645, 22.118], [5.437, 3.025, 19.544], [9.594, 4.601, 19.826], [10.085, 0.582, 14.61], [1.051, 0.51, 22.411], [6.3, 8.418, 23.508], [2.796, 3.172, 23.51], [6.3, 9.892, 22.118], [2.737, 2.923, 19.059], [9.884, 9.506, 19.727], [6.3, 1.92, 21.925], [0.973, 0.237, 20.27], [6.816, 4.065, 15.278], [4.548, 1.875, 23.883], [1.05, 1.88, 23.883], [6.945, 5.758, 17.473], [8.299, 1.631, 18.898], [9.8, 3.174, 23.51], [2.801, 9.895, 22.124], [0.854, 6.846, 18.4], [6.297, 3.171, 23.51], [7.831, 3.533, 19.307], [1.05, 7.128, 23.884], [9.803, 8.423, 23.512], [1.054, 1.576, 18.659], [2.8, 1.922, 21.925], [2.88, 7.164, 18.765], [4.55, 0.508, 22.41], [4.548, 5.757, 22.403], [6.279, 9.463, 17.583], [6.303, 7.169, 21.921], [4.724, 5.628, 20.263], [8.046, 1.876, 23.881], [3.393, 10.25, 16.335], [9.838, 0.389, 18.276], [3.166, 5.172, 19.053], [8.051, 7.125, 23.877], [1.049, 5.762, 22.407], [8.561, 6.817, 16.889], [1.046, 4.322, 23.936], [7.205, 8.461, 19.062], [8.367, 2.33, 16.848], [10.154, 2.763, 19.403], [4.548, 4.316, 23.931], [0.825, 2.019, 15.018], [1.033, 5.47, 19.992], [9.806, 1.924, 21.926], [2.801, 8.421, 23.51], [2.789, 1.235, 15.016], [2.374, 0.098, 18.076], [2.674, 8.402, 13.289], [9.799, 8.122, 17.942], [8.048, 4.318, 23.932], [4.52, 8.607, 20.61], [9.802, 9.895, 22.123], [7.965, 5.807, 20.289], [8.258, 0.222, 20.321], [6.299, 4.642, 22.118], [2.958, 9.097, 19.639], [6.666, 0.755, 18.154], [4.551, 7.123, 23.877], [2.799, 7.172, 21.923], [9.811, 7.174, 21.924], [0.188, 8.215, 14.087], [8.049, 5.757, 22.406], [1.002, 8.291, 19.83], [2.797, 4.644, 22.121], [8.05, 0.507, 22.41], [4.552, 9.565, 23.935], [8.049, 9.567, 23.936], [1.052, 9.57, 23.94], [6.372, 4.931, 19.27], [10.193, 9.836, 13.337], [9.73, 5.553, 18.079], [4.434, 1.549, 17.163], [1.026, 10.263, 12.229], [6.255, 8.473, 20.581], [3.574, 2.835, 14.19], [9.224, 6.168, 15.235], [5.489, 5.206, 16.156], [9.577, 3.348, 14.62], [4.291, 1.908, 18.886], [4.401, 9.239, 17.983], [5.274, 6.813, 15.308], [9.939, 6.445, 13.562], [4.218, 0.574, 20.052], [2.351, 4.94, 15.577], [8.04, 2.798, 15.221], [4.697, 4.813, 17.829], [2.16, 8.776, 15.861], [1.709, 6.373, 14.722], [0.867, 2.348, 16.867], [7.37, 1.347, 14.303], [4.082, 4.256, 15.296], [8.391, 9.948, 12.633]]}, "structure_after_r2SCAN": {"cell_angstrom": [10.5, 10.5, 29.0], "elements": "Si Si Si O O Si O Si O O O O O Si O Si O Si O O O Si O O Si O O O O O Si Si Si O Si Si O Si O O O O Si O Si O O O O O Si Si O O O Si Si O O O Si O O Si O O O O O O O O O O Hf O Hf Hf Hf O O Hf O O O O O O Hf Hf O Hf Hf O O Hf Hf O O Hf Hf Hf O O O Hf O Hf O Hf Hf O O O O O Hf O O Hf O O O O O O O O O O Hf O O O O O Hf O O Hf O O O Hf Ga O O O Ga Ga O Ga O Mo O O Ga O Ga Mo O O O O O O O", "tags": "01111111100001010101110111110010001100111110011111000000000100001001011121112222112112211221212212122121211122121112112211112121121122212122222111111111111111111111111", "positions_angstrom": [[6.223, 4.49, 6.428], [6.194, 4.5, 9.448], [8.209, 2.542, 10.488], [4.65, 2.395, 12.682], [8.827, 7.226, 12.558], [1.095, 5.68, 10.948], [0.858, 4.826, 9.572], [1.912, 7.787, 14.479], [2.273, 5.098, 17.296], [4.187, 0.811, 5.778], [7.568, 8.087, 5.88], [6.368, 3.982, 7.956], [7.666, 4.291, 5.681], [7.757, 8.329, 12.299], [9.73, 7.758, 7.361], [4.773, 1.012, 11.861], [4.166, 2.169, 7.972], [7.707, 0.819, 12.562], [9.373, 4.705, 7.615], [8.448, 2.193, 12.129], [3.809, -0.057, 12.566], [6.289, 7.999, 14.99], [4.89, 8.663, 6.233], [7.578, 8.162, 16.072], [2.577, 9.495, 12.184], [7.024, 5.854, 9.821], [7.162, 8.348, 10.832], [7.925, 1.0, 10.119], [3.679, 10.112, 8.072], [10.27, 10.38, 7.088], [7.755, 0.478, 8.54], [9.988, 9.17, 8.102], [6.169, 7.696, 6.689], [6.127, 0.39, 8.253], [6.388, 7.344, 9.822], [3.769, 6.141, 10.073], [9.416, 6.224, 5.331], [9.2, 7.764, 5.826], [9.457, 3.254, 9.822], [2.722, 5.651, 11.217], [5.459, 9.306, 15.569], [0.313, 5.264, 12.292], [1.81, 8.097, 9.675], [8.571, 9.499, 8.779], [10.389, 3.931, 8.628], [2.838, 7.001, 9.01], [8.342, 1.556, 7.578], [6.809, 3.369, 10.437], [0.751, 7.246, 10.592], [2.069, 3.442, 14.293], [9.216, 4.729, 5.985], [3.746, 9.859, 6.451], [6.428, 7.874, 8.312], [5.076, 3.48, 5.823], [2.205, 9.547, 5.911], [0.645, 10.102, 5.755], [0.906, 2.618, 6.086], [0.977, 9.071, 8.722], [0.717, 1.18, 5.283], [4.6, 4.83, 9.612], [3.995, 2.358, 6.352], [5.842, 6.102, 6.39], [2.51, 2.918, 5.96], [4.596, 0.791, 8.734], [4.416, 1.076, 10.305], [0.59, 2.769, 7.706], [10.373, 3.712, 5.409], [2.69, 9.032, 10.664], [10.183, 8.895, 5.06], [6.63, 8.303, 13.463], [6.263, 0.417, 12.067], [4.915, 7.211, 10.51], [10.158, 4.362, 22.048], [5.771, 2.798, 19.512], [9.94, 4.36, 19.742], [10.148, 0.445, 14.753], [1.409, 0.227, 22.341], [6.658, 8.135, 23.438], [3.154, 2.889, 23.44], [6.658, 9.609, 22.049], [3.145, 2.673, 18.966], [10.278, 9.307, 19.642], [6.657, 1.637, 21.855], [1.358, 0.026, 20.2], [7.099, 3.793, 15.22], [4.906, 1.592, 23.813], [1.408, 1.597, 23.813], [7.288, 5.486, 17.411], [8.637, 1.381, 18.824], [10.157, 2.891, 23.44], [3.159, 9.612, 22.054], [1.207, 6.625, 18.386], [6.654, 2.887, 23.44], [8.19, 3.283, 19.219], [1.408, 6.845, 23.814], [10.161, 8.14, 23.442], [1.449, 1.412, 18.605], [3.158, 1.639, 21.855], [3.229, 6.93, 18.735], [4.907, 0.225, 22.34], [4.905, 5.474, 22.333], [6.521, 9.289, 17.536], [6.661, 6.885, 21.851], [5.08, 5.383, 20.2], [8.403, 1.592, 23.811], [3.646, 10.057, 16.262], [10.194, 0.192, 18.206], [3.522, 4.917, 18.982], [8.408, 6.842, 23.807], [1.407, 5.478, 22.337], [8.838, 6.638, 16.905], [1.404, 4.039, 23.867], [7.435, 8.153, 18.91], [8.527, 1.968, 16.774], [10.497, 2.515, 19.38], [4.906, 4.033, 23.861], [1.031, 1.83, 14.984], [1.375, 5.222, 19.952], [10.164, 1.641, 21.856], [3.158, 8.137, 23.44], [2.993, 1.043, 14.999], [2.665, -0.128, 17.997], [2.767, 8.223, 13.193], [10.131, 7.916, 17.957], [8.406, 4.035, 23.862], [4.859, 8.364, 20.58], [10.16, 9.612, 22.053], [8.306, 5.543, 20.228], [8.62, -0.068, 20.237], [6.657, 4.359, 22.048], [3.302, 8.892, 19.609], [6.845, 0.548, 18.3], [4.909, 6.84, 23.807], [3.156, 6.889, 21.853], [10.168, 6.891, 21.854], [0.321, 8.075, 14.1], [8.406, 5.474, 22.336], [1.368, 8.063, 19.82], [3.154, 4.361, 22.052], [8.407, 0.224, 22.34], [4.91, 9.282, 23.865], [8.406, 9.284, 23.866], [1.41, 9.287, 23.87], [6.711, 4.656, 19.199], [10.284, 9.726, 13.442], [10.069, 5.352, 18.025], [4.755, 1.314, 17.025], [1.194, 10.291, 12.479], [6.577, 8.138, 20.476], [3.789, 2.649, 14.206], [9.397, 6.009, 15.214], [5.8, 4.957, 16.08], [9.816, 3.146, 14.609], [4.722, 1.611, 18.783], [4.67, 9.017, 17.945], [5.605, 6.593, 15.279], [10.05, 6.318, 13.538], [4.513, 0.326, 20.011], [2.596, 4.782, 15.511], [8.284, 2.492, 15.136], [5.049, 4.566, 17.768], [2.37, 8.633, 15.777], [1.88, 6.225, 14.732], [1.121, 2.178, 16.828], [7.494, 1.12, 14.198], [4.327, 4.091, 15.252], [8.568, 9.852, 12.544]]}, "run_times": ["melt and quench of 2 cells with the learned potential PET-MAD, 64 runs (167 atoms): 2,276 to 6,122 s each on 4 vCPUs (AMD EPYC, Intel Xeon).", "r²SCAN relaxation, 128 runs (167 atoms): 87 to 890 s each on 16 vCPUs (AMD EPYC, Intel Xeon).", "HSE06 single point, 4 runs (167 atoms): 673 to 1,024 s each on 16 vCPUs (AMD EPYC, Intel Xeon)."]}